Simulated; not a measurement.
{"formula": "Mn3TiO8", "space_group": "P6_3mc", "property": "magnetocrystalline anisotropy and orbital moments", "method": {"name": "r²SCAN with spin–orbit coupling, in the projected form, by second variation, without the spins' canting", "program": "dft", "known_error": "On insulators with first-row d³ or high-spin d⁵ ions in our tests, it missed the measured anisotropy by up to 0.35 meV per magnetic atom. On eight of those in the DFT code, second variation missed by up to 0.13 meV, which was half of that crystal's measured value, and gave the wrong sign for one with a tiny anisotropy. r²SCAN has no unique form for spins that can tilt. On 60 random magnets with small cells, in the DFT code but with older PAW data and coarser k-meshes, the spin–orbit part in its multicollinear form, which we trust less, differed from the projected form's by a median of 21%, and had the other sign for 6."}, "notes": ["The anisotropy is for 0 K, and includes the dipolar energy. We haven't tested the orbital moments against measurements.", "An element's sites are numbered as they come in the structure.", "The remaining notes are on the crystal's structure and ground state.", "In our tests on oxides, the gap in r²SCAN with a U missed measured ones by 0.5 eV on average, and was about as often too wide as too narrow.", "r²SCAN+U can choose the wrong magnetic order, or give one to a crystal that really has none."], "caution": "Some of these results are doubtful; see the notes after them.", "structure": {"cell": {"a": 5.686, "c": 8.936}, "sites": [["Mn", "6c", 0.1681, 0.8319, 0], ["Ti", "2b", "1/3", "2/3", 0.2821], ["O", "2a", 0, 0, 0.1032], ["O", "2b", "1/3", "2/3", 0.8908], ["O", "6c", 0.1653, 0.8347, 0.3874], ["O", "6c", 0.4805, 0.5195, 0.1206]], "relaxed_in": "r²SCAN+U (U = 1.7 eV on Mn and 1.4 eV on Ti)", "starting_structure": "a calculated one from the Alexandria database"}, "values": {"anisotropy_constant_MJ_per_m3": 0.19, "anisotropy_energy_meV_per_magnetic_atom": 0.049, "easy_axis": "c", "direction_is_clear_of_the_known_error": false, "spin_magnetisation_T": 0.84, "orbital_moments_μB": {"spins along c": {"Mn": -0.014, "O1": 0.003, "O2": 0.003}, "spins along a": {"Mn": -0.012, "O1": 0.003, "O2": 0.003}}}, "ground_state": {"method": "r²SCAN+U", "program": "dft", "energy_above_hull_meV_per_atom": 49, "magnetic_order": "ferromagnetic"}, "notes_on_the_results": {"notes": ["Spin–orbit coupling is added to the collinear state by second variation. In r²SCAN the spin moments within atomic spheres are Mn 2.53, Ti 0.05, O1 0.04, O3 0.04 μB. This calculation leaves out the U, so its moments and gap differ from the ground state's. Without spin–orbit coupling, and on a rough k-mesh, the gap is about 2.0 eV.", "The easy axis comes out as c. Spins at right angles to it, along a, cost 0.049 meV per magnetic atom more, so K = 0.188 MJ/m³, to within about 0.001 from the k-points and their smearing. K is less than semilocal functionals usually miss by in an insulator, so which direction is easier isn't settled.", "In meV per magnetic atom, the energy along a less that along c is made of +0.095 from spin–orbit coupling in second variation and −0.046 from the dipolar fields between the atoms (without a sample's shape). Half the change in each element's spin–orbit energy is Mn +0.094, Ti −0.002, O +0.003. That splits what two elements cause together equally between them, and would add up to the first part if second order were exact.", "Orbital moments are means over a site's atoms, projected on orthogonalised (Löwdin) atomic orbitals, in second variation, and positive where parallel to the atom's spin.", "The anisotropy field 2|K|/M would be 0.56 T and the hardness 0.58, but no field, magnetic hardness or energy product is given as a value, since K's sign isn't settled.", "The dipolar part is summed over the spin density of the run without spin–orbit coupling. It leaves out each atom's field on itself, taking an atom to be all the points that lie nearest to it. With touching spheres as the atoms, it would be −0.041 meV per magnetic atom, in place of −0.046.", "In its projected form, r²SCAN sees the spin density only along the direction that is being tested, so a tilt of the spins away from that direction has no exchange field. Symmetry lets the spins cant when they lie along some of these directions. The projected form leaves out the energy of that canting, which can exceed the whole anisotropy, and reverse its sign. Second variation in the multicollinear form, which includes canting but can also give an ion a false anisotropy, above all one of spin ½, would make the whole energy along a less that along c +0.051 meV per magnetic atom, in place of +0.049.", "The finest k-mesh has 384 points, with a smearing of 0.05 eV. The directions are compared by their free energies at that smearing. The PAW data and the cutoff, of 594 eV, are the defaults of the DFT code.", "The remaining notes are on the crystal's structure and ground state.", "Learned potentials relaxed some other structures of this formula and put them higher, and DFT didn't calculate them, so one may still be lower."]}, "run_times": {"this_property": ["r²SCAN single point (24 atoms, 48 k-points, spin-polarised): 26 s on 4 vCPUs (Intel Xeon).", "NumPy and SciPy, dipolar sum over the spin density: 24 s on 4 vCPUs (Intel Xeon).", "r²SCAN single point with force-theorem magnetic anisotropy, continued from the converged state, 2 runs (24 atoms, 48 k-points, 384-point k-mesh for the non-self-consistent bands, spin-polarised): 3.6 to 4.5 min each on 4 vCPUs (Intel Xeon).", "Together these used 36 vCPU-minutes."]}}